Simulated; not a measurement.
{"formula": "AgCu3O2", "space_group": "R-3m", "property": "point defect", "of": {"defect": "Ag on Cu's site"}, "method": {"name": "r²SCAN supercell at one k-point, searched from several starting structures in PBEsol, corrected for its size, and set against HSE06's band edges", "program": "VASP 6.6.1, with our DFT code for the band edges and the permittivity, and pydefect 0.10.1 for the correction"}, "notes": ["Charges from +2 to −2 were calculated, in a supercell of 54 atoms whose images lie 9.8 Å apart. There, at one mean-value k-point, away from Γ, VASP relaxed 14 defect structures with PBEsol, and then, with r²SCAN, the best at each charge that the defect held. A relaxation stops, often at its first step in the second functional, once it is predicted to gain under 4 meV more in the first or 8 meV in the second, and that gain is counted. One that runs out of steps may have up to 50 meV left. The size correction (after Kumagai and Oba) uses a static permittivity of 7.6 to 10.5 by axis.", "Where Ag has a partly filled d or f shell, its levels are less sure, since r²SCAN misplaces such a shell.", "The remaining notes are on the crystal's structure and ground state.", "r²SCAN binds monovalent Cu in oxides too weakly against divalent Cu and the metal, by about 0.1 eV for each Cu atom in our test against measurement. So it makes Cu₂O unstable against CuO and Cu, though the real one is stable.", "r²SCAN puts Cu's and Ag's filled d levels too high, so such a compound's gap is typically 0.8 to 1.5 eV too narrow, and can close."], "caution": "Some of these results are doubtful; see the notes after them.", "structure": {"cell": {"a": 5.671, "c": 9.123}, "sites": [["Ag", "3a", 0, 0, 0], ["Cu", "9e", 0.5, 0, 0], ["O", "6c", 0, 0, 0.2457]], "relaxed_in": "r²SCAN", "starting_structure": "a calculated one from the Open Quantum Materials Database"}, "values": {"host_band_gap_eV": 1.95, "stable_charges": [0], "transition_levels": [], "formation_energy_with_fermi_level_at_valence_band_top_eV": {"0": 0.61, "-1": 2.89, "-2": 5.44}, "formation_energy_with_fermi_level_in_mid_gap_eV": 0.61, "growth_for_these_energies": {"favours_the_defect": "most", "chemical_potentials_from_elements_at_0_K_eV": {"Ag": 0.0, "Cu": 0.0}, "in_equilibrium_with": ["the phases into which the crystal would decompose, in its place", "elemental Ag", "elemental Cu"]}}, "ground_state": {"method": "r²SCAN", "program": "our DFT code", "energy_above_hull_meV_per_atom": 77, "magnetic_order": "none"}, "notes_on_the_results": {"notes": ["Aligned by the mean electrostatic potential, HSE06's valence-band top lies 0.75 eV below r²SCAN's, and its conduction-band bottom 0.30 eV above r²SCAN's, whose gap is 0.91 eV with the supercell's settings. Unless it is said below, a deep level stays put while those edges move, so its depth changes by that edge's shift.", "The defect is neutral at every Fermi level, with no level in the gap. No negative state was found to be stable in the gap (though the crossing (0/−1) lies only 0.33 eV inside the conduction band).", "At a charge of 0, it has 2 O at 2.07 Å, where Cu had 2 O at 1.82 Å.", "These energies put the crystal 77 meV per atom above its competing phases of other formulas, so it is taken as level with them, which narrows the chemical potentials' range or fixes them.", "O₂ is taken as no richer than at 1000 K and 1 bar, and all else is at 0 K. No growth is in equilibrium with so unstable a crystal. Its own atoms' chemical potentials are on average 0.08 eV higher than those that are used, and one element's may be many times that, which would shift the formation energies, but not the levels. The supercell's shape and volume were held, and the strain around this Ag reaches its images, so the formation energies may be too high or too low.", "At a charge of −1 and −2, where it isn't stable, the last carriers may be the band's own, which only so small a cell holds near the defect. An electron that might trap itself beside it wasn't sought. Only the nearest neighbours are listed, so longer bonds may be left out.", "The remaining notes are on the crystal's structure and ground state.", "The crystal's relaxation moved far from the starting structure."], "on_the_method": {"known_error": "This sort of defect wasn't checked systematically, but donors' levels deeper than 0.1 eV were 0.4 eV from measured ones on average, and anion vacancies' 0.6 eV; formation energies were 0.5 eV off for Schottky and Frenkel pairs, nearly all in halides, and a like calculation of neutral oxygen vacancies was 0.8 eV off."}}, "run_times": {"this_property": ["Our DFT code, r²SCAN single point (6 atoms, 5×5×5 k-mesh): 5 s on 4 vCPUs (Intel Xeon).", "Our DFT code, HSE06 single point with band energies (6 atoms, 175 k-points, bands at 4 k-points): 43 s on 16 vCPUs (AMD EPYC).", "Our DFT code, r²SCAN single point with band energies (6 atoms, 200 k-points, bands at 4 k-points): 5 s on 4 vCPUs (Intel Xeon).", "Our DFT code, r²SCAN DFPT Γ-point phonons, permittivity and Born charges with their ground state (6 atoms, 7×7×7 k-mesh, further k-points of its own for the field's response): 22 s on 16 vCPUs (AMD EPYC).", "pydefect, finite-size charge corrections, 14 runs: 2 to 3 s each on 4 vCPUs (AMD EPYC), summing to 29 s.", "Its runs, timed or not, include those on the perfect crystal, and any on an element, but not those behind its hull of competing phases."]}}